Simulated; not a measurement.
{"formula": "SiC", "space_group": "P6_3mc", "property": "phonon-limited carrier mobility", "of": {"carriers": "holes"}, "method": {"name": "Iterated Boltzmann equation with all phonons and electron–phonon matrix elements in PBEsol at the structure given, dipoles and quadrupoles included, on bands that our own script fitted to HSE06's, with spin–orbit coupling in the bands but not in the permittivities", "program": "ABINIT 10.8.3, and our DFT code for HSE06's bands", "known_error": "It leaves out defects, dopants and two-phonon scattering, and in our tests on ten mobilities it gave 0.7 to 3.2 times the measured value, and typically 1.7 times."}, "notes": ["The conductivity mass is the harmonic mean over three axes.", "Values without an axis are means over directions.", "The acoustic phonons' share is that of the resistivity's mean over directions, on the coarser mesh of wavevectors.", "The remaining notes are on the crystal's structure and ground state.", "The gap in r²SCAN is typically 20 to 30% too narrow, by our tests."], "caution": "Some of these results are doubtful; see the notes after them.", "structure": {"cell": {"a": 3.075, "c": 5.048}, "sites": [["Si", "2b", "1/3", "2/3", 0], ["C", "2b", "1/3", "2/3", 0.3758]], "relaxed_in": "r²SCAN", "starting_structure": "a measured one from the Crystallography Open Database"}, "values": {"drift_mobility_300K_cm2_per_V_s": 140, "drift_mobility_by_axis_300K_cm2_per_V_s": {"a": 150, "c": 120}, "weighted_mobility_300K_cm2_per_V_s": 300, "diffusion_coefficient_300K_cm2_per_s": 3.6, "momentum_relaxation_time_300K_fs": 94, "acoustic_branches_share_of_resistance_to_nearest_5_percent": 50, "conductivity_mass_300K_in_electron_masses": 1.2, "conductivity_mass_by_axis_300K_in_electron_masses": {"a": 1.1, "c": 1.4}, "density_of_states_mass_of_all_valleys_300K_in_electron_masses": 1.7, "effective_density_of_states_300K_1e19_per_cm3": 5.4, "modelled_seebeck_coefficient_at_1e18_per_cm3_300K_microvolt_per_K": 520, "modelled_highest_power_factor_300K_microwatt_per_cm_K2": 41, "electronic_permittivity": 6.4, "static_permittivity": 9.9, "highest_phonon_energy_meV": 121}, "measured": ["The measured electronic permittivity is 6.84, along c, at 300 K, from measured refractive indices, on a single crystal (assessed by Adachi, Optical Constants of Crystalline and Amorphous Semiconductors, 1999).", "The measured electronic permittivity is 6.51, in the basal plane, at 300 K, from measured refractive indices, on a single crystal (assessed by Adachi, Optical Constants of Crystalline and Amorphous Semiconductors, 1999)."], "ground_state": {"method": "r²SCAN", "program": "our DFT code", "energy_above_hull_meV_per_atom": 0, "magnetic_order": "none"}, "notes_on_the_results": {"notes": ["The holes lie in one valley at Γ. The band nearest the gap holds 85% of the holes, and the next bands hold the rest.", "The permittivities are PBEsol's, with its gap widened by 1.05 eV, as much as HSE06 widens it between PBEsol's edges. 1/ε∞ − 1/ε₀, together with the polar phonons' energy, sets how strongly those of long wavelength scatter. At shorter wavelengths the scattering keeps more of PBEsol's own screening.", "The Seebeck coefficient and the power factor are from a model with these carriers alone, in which the conductivity is a power of the energy, fitted to the Boltzmann equation's solution. The power factor is the highest within the doping that the model covers, at about 8 × 10¹⁹ per cm³. The model leaves out scattering by dopants, screening by their carriers, and phonon drag. In our tests on 19 samples of seven crystals, within the doping that it covers, it gave 0.3 to 1.4 times the measured Seebeck coefficients, and typically 0.8 times. It gave 1.2 to 6 times four measured power factors. Whether a crystal with so wide a gap can be doped that far isn't calculated. With a third as many wavevectors the power factor is 19% higher.", "With PBEsol's own bands (conductivity mass 1.3 mₑ) and electronic permittivity (7.1), the mobility would be about 0.85 times as high. With a third as many wavevectors for the carriers, the mobility changes by under 2%. That is for the mean. The coarser mesh gives 140 in the basal plane and 130 along c.", "The remaining notes are on the crystal's structure and ground state.", "Another structure of this formula is level with the crystal within the error of its estimate. The estimate rests on a stored DFT result in VASP's r²SCAN, shifted by a fit to the scale of our DFT code's r²SCAN. Only the shift depends on a structure that a learned potential relaxed."]}, "run_times": {"this_property": ["ABINIT, PBEsol search for band valleys with its ground state (4 atoms, bands with spin–orbit coupling): 98 s on 32 vCPUs (Intel Xeon).", "ABINIT, PBEsol DFPT electron–phonon coupling with its ground state and iterative Boltzmann mobilities (4 atoms, 75-point q-mesh, k-meshes up to 50×50×28 near the band edge, bands with spin–orbit coupling): 14 min on 60 vCPUs (AMD EPYC)."]}}